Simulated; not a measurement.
{"formula": "TlAg2IrCl6", "space_group": "R-3", "property": "effective masses", "method": {"name": "r²SCAN+rVV10 without spin–orbit coupling or phonons, as the bare bands' conductivity masses, averaged over each edge's carriers at 300 K", "program": "The DFT code and BoltzTraP2 26.3.1", "known_error": "We have no test on the edges of a gap that may lie between d levels, whose masses depend strongly on the functional."}, "notes": ["A carrier's mass is the harmonic mean over directions.", "The distance to the next band is the least at one k-point, among the states within 0.1 eV of the edge.", "Spin–orbit coupling on its heavy atoms can change the masses markedly.", "Coordinates of k are in the reciprocal axes of the conventional cell.", "The remaining notes are on the crystal's structure and ground state.", "r²SCAN+rVV10 puts Cu's and Ag's filled d levels too high, so such a compound's gap is typically 1 to 2 eV too narrow, and can close.", "With spin–orbit coupling a gap in r²SCAN+rVV10 is usually too narrow, so it needn't be nearer the real one than the gap without."], "values": {"electron_mass_mₑ": 0.98, "electron_masses_by_direction_mₑ": {"in the ab plane": 0.96, "along c": 1.0}, "electron_density_of_states_mass_mₑ": 2.2, "effective_density_of_conduction_states_at_300_K_per_cm3": 7.9e+19, "conduction_bottom_at": "zone-boundary point k = (0.5, 0, 0.5)", "distance_to_the_next_conduction_band_eV": 0.14, "hole_mass_mₑ": 2.0, "hole_masses_by_direction_mₑ": {"in the ab plane": 1.5, "along c": 5.4}, "hole_density_of_states_mass_mₑ": 4.0, "effective_density_of_valence_states_at_300_K_per_cm3": 2e+20, "valence_top_at": "zone-boundary point k = (0, 0.5, 1)", "distance_to_the_next_valence_band_eV": 0.04}, "structure": {"cell": {"a": 6.662, "c": 19.975}, "sites": [["Tl", "3a", 0, 0, 0], ["Ag", "6c", 0, 0, 0.1608], ["Ir", "3b", 0, 0, 0.5], ["Cl", "18f", -0.0231, 0.2752, 0.5682]], "relaxed_in": "r²SCAN+rVV10", "starting_structure": "a calculated one from the Alexandria database"}, "ground_state": {"method": "r²SCAN+rVV10", "program": "dft", "energy_above_hull_meV_per_atom": 37, "magnetic_order": "none"}, "run_times": {"this_property": ["r²SCAN+rVV10 single point with band energies (10 atoms, 50 k-points, bands at 43 k-points): 11 s on 4 vCPUs (Intel Xeon).", "r²SCAN+rVV10 single point with band energies, 4 runs (10 atoms, 50 k-points): from 10 s to 33 s (both of those: bands at 320 k-points) on 16 vCPUs, summing to 70 s.", "BoltzTraP2, band interpolation and Boltzmann transport (10 atoms, 5 bands, 555 irreducible k-points): 7 s on 4 vCPUs (AMD EPYC).", "Together these used 20 vCPU-minutes."]}}